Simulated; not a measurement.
{"formula": "Ti5CN4", "space_group": "R-3m", "property": "pair of antisites", "of": {"defect": "C and N on each other's sites", "charge": 0}, "method": {"name": "r²SCAN supercell, relaxed in a fixed cell", "program": "dft", "known_error": "It wasn't checked against measurement; in our tests larger cells changed it by up to 0.52 eV, and may change it by more where the two atoms aren't neighbours or leave their sites."}, "notes": ["Two nearby atoms of unlike elements, from among C and N, were exchanged in a supercell of 90 atoms that repeats every 9.0 Å, and all atoms were relaxed in the fixed cell.", "An element's sites are numbered in the order in which the structure lists them."], "values": {"energy_to_exchange_two_nearby_atoms_eV": -0.23}, "structure": {"cell": {"a": 3.007, "c": 36.798}, "sites": [["Ti", "3a", 0, 0, 0], ["Ti", "6c", 0, 0, 0.1998], ["Ti", "6c", 0, 0, 0.3994], ["C", "3b", 0, 0, 0.5], ["N", "6c", 0, 0, 0.0988], ["N", "6c", 0, 0, 0.3001]], "relaxed_in": "r²SCAN", "starting_structure": "a calculated one from the Materials Project"}, "ground_state": {"method": "r²SCAN", "program": "dft", "energy_above_hull_meV_per_atom": 11, "magnetic_order": "none"}, "notes_on_the_results": {"notes": ["The cheapest pair is C–N2 (5.21 Å), whose exchange takes −0.23 eV. Since that is below zero, the crystal is lower with some atoms exchanged than in this order.", "The mean distance to the atoms that were nearest to each site goes from 2.12 to 2.14 Å with N on C's site (6 Ti) and from 2.12 to 2.10 Å with C on N2's site (6 Ti).", "A learned potential (PET-OMat) gave DFT its first guesses, and found no other low minimum by pushing the atoms around this pair, leaving aside any in which it goes back. Also relaxed: C–N1 (3.04 Å), 0.10 eV higher. The relaxation kept any symmetry that the pair has, which may be all that stops its atoms from going back."]}, "run_times": {"this_property": ["The learned potential PET-OMat, relaxations of a supercell with an antisite pair (90 atoms, 2 defect positions): 21 s on 16 vCPUs (AMD EPYC).", "r²SCAN relaxation in a fixed cell, 3 runs (90 atoms, 18 k-points, 4 steps): 68 to 98 s each on 16 vCPUs (Intel Xeon), summing to 4.0 min.", "r²SCAN single point, 6 runs (90 atoms): from 1.8 min (18 k-points, spin-polarised) to 11 min (192 k-points) on 16 vCPUs (Intel Xeon), summing to 28 min.", "r²SCAN single point, 2 runs (10 atoms): 5 s (162 k-points) and 26 s (1,728 k-points) on 4 vCPUs (AMD EPYC 9R45).", "Together these used 8.7 vCPU-hours.", "Its runs, timed or not, include those on the perfect crystal."]}}